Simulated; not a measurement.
{"formula": "Fe4CuZn4", "space_group": "I4/mmm", "property": "plasma frequency and Fermi velocity", "method": {"name": "r²SCAN", "program": "The DFT code and BoltzTraP2 26.3.1", "known_error": "In our tests on 28 metals, its plasma frequencies missed the measured ones by 13% in the median and were mostly too high, most of all in the magnets Fe and FeSn, at 1.7 and 2.6 times the measured."}, "notes": ["BoltzTraP2 interpolated the bands from 210 irreducible k-points. The sums over the Fermi surface are at 300 K, without spin–orbit coupling. The plasma frequency is Drude's, unscreened. All electrons are taken to have one mean free path λ, which isn't calculated. Correlations that make electrons heavier are left out.", "These are the figures of the magnetic order that is given, and can change much with that order.", "The remaining notes are on the crystal's structure and ground state.", "r²SCAN puts the magnetic metals Cr, Fe and Co too low in energy beside many of their compounds, so one that has been made can seem unstable, most of all where that element is among its competing phases.", "r²SCAN can give a metal moments that are too large, or that the real one lacks, and can choose the wrong order."], "values": {"plasma_frequency_eV": 6.06, "rms_fermi_velocity_1e5_m_per_s": 6.42, "resistivity_times_mean_free_path_1e-16_ohm_m2": 10.6, "lowest_plasma_frequency_eV": 5.89, "highest_plasma_frequency_eV": 6.39, "resistivity_times_mean_free_path_along_best_axis_1e-16_ohm_m2": 7.68, "resistivity_times_mean_free_path_along_worst_axis_1e-16_ohm_m2": 13.0, "spin_polarisation_of_current_percent": 65}, "structure": {"cell": {"a": 8.455, "c": 3.156}, "sites": [["Fe", "8i", 0.342, 0, 0], ["Cu", "2a", 0, 0, 0], ["Zn", "8h", 0.3347, 0.3347, 0]], "relaxed_in": "r²SCAN", "starting_structure": "a calculated one from the Alexandria database"}, "ground_state": {"method": "r²SCAN", "program": "dft", "energy_above_hull_meV_per_atom": 33, "magnetic_order": "ferromagnetic"}, "notes_on_the_results": {"notes": ["The plasma frequency is 5.89 eV in the ab plane and 6.39 along c, with a root mean square of 6.06.", "The resistivity times λ is 13.0 × 10⁻¹⁶ Ω m² in the ab plane and 7.68 along c, with a harmonic mean of 10.6.", "The mean plasma frequency is 5.51 eV for the majority spin and 2.52 eV for the minority spin, which add in squares. In these sums the two spins have 0.15 and 0.27 states per eV and atom, with root-mean-square velocities of 9.72 and 3.35 × 10⁵ m/s. With one relaxation time, the current's spin polarisation is 65%, in favour of the majority spin."]}, "run_times": {"this_property": ["r²SCAN single point with band energies, 3 runs (9 atoms, 1,296 k-points, spin-polarised): from 11 s (bands at 78 k-points) to 64 s (bands at 320 k-points) on 16 vCPUs, summing to 2.2 min.", "BoltzTraP2, band interpolation and Boltzmann transport, 2 runs (9 atoms, 10 bands): 19 s (210 irreducible k-points) and 23 s (78 irreducible k-points) on 4 vCPUs (Intel Xeon).", "Together these used 37 vCPU-minutes."]}}